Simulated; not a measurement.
{"subject": "A step of wet etching: the In–P bond of InCl₂(H₂O)–PH₂, attacked in water by water, with 3 further water molecules", "context": "The cluster is a free molecule that stands for one site of InP, with no lattice to hold it. A metal starts with at most four neighbours here, fewer than it has in many solids, and so may react far more easily than its film. Its levels include its uptake of water, which is taken to be fast, so they aren't like for like with a nonmetal's. It can take up only the case's own few waters, which it shares with any second metal, so it may still have too few. The etchant is met in rinses and every aqueous bath. Clusters and etchants are crossed systematically, so this needn't be a workable etch, and one step's rate isn't a film's etch rate.", "cluster_smiles": "[OH2]->[In:1]([Cl])([Cl])[PH2:2]", "etchant_smiles": "[OH2:3]", "numbered_atoms": "1 is the centre, 2 leaves it, and 3 or an atom like it attacks. Protons on N, O, S and halogens are free to move, so the names are of the starting forms.", "total_charge": 0, "method": {"search": "A learned potential (OrbMol-v2), with a correction for the solvent that we fitted to DFT, searched at random for the complexes, intermediates and saddles, with protons passing directly or by way of the other molecules. It kept only paths on which the named etchant breaks the named bond, though a water may bind the centre too, and which leave the cluster's other bonds whole. So an attack by another of the molecules, on another bond or on a capping group may be faster. Most of that search ran on a quicker network that we taught to copy the potential, which then refined the lowest. A second search tried more of the waters on each metal, and other ways of sharing them and their protons, at the minima and saddles of the likelier paths, and a third did so again at those that then seemed to decide the barrier. DFT converged those that seemed clearly lower, and ωB97M-V chose among them. B3LYP-D4 binds each of a metal's ligands about 10 kJ/mol more weakly than ωB97M-V. That, and its liking for H₃O⁺, were then allowed for in choosing those forms, the paths and the side wells. All structures are closed shells, so no path by way of radicals, or of the solid's own electrons and holes, was searched.", "structures_and_vibrations": "B3LYP-D4 in PySCF, in a C-PCM continuum of water with SMD's radii (but at least 2 Å for metals), then converged the lowest candidates, followed each saddle downhill to both its ends by relaxations in short steps, and gave the vibrations, by differences of its forces. Its basis is def2-SVP on H to F, and def2-TZVP on heavier atoms without the main groups' f functions, with diffuse functions on N, chalcogens and halogens. Every structure, vibration and energy here is from DFT or beyond. ", "energies": "Final energies are single points by PySCF, in the def2-TZVPD basis with density fitting, in SMD's continuum of water at 25 °C, with SMD18's radii for Br and I and at least 2 Å for each metal. Elements past Kr have def2's scalar-relativistic core potentials, and there is no other relativity, no spin–orbit coupling and no counterpoise correction. The second continuum is C-PCM, with 1.2 times the van der Waals radii (1.32 Å for H, and at least 2.4 Å for metals) and no surface tensions. The values in a vacuum are on the same structures. There most ions with two or more negative charges don't bind their last electrons, which only the basis holds in. CCSD(T) is a composite estimate of its basis limit in a vacuum, with ωB97M-V's solvation energy added: Hartree–Fock in quadruple zeta, MP2's correlation extrapolated from triple and quadruple zeta (both by PySCF), and Psi4's DLPNO-CCSD(T) less its local MP2 in triple zeta, with its normal cut-offs, but for a tight one on pairs and looser ones on triples. The bases are jun-cc-pV(n+d)Z for H, B to F and Al to Cl, cc-pwCVnZ for the d block, and aug-cc-pwCVnZ less its highest diffuse shell for the heavier p block, with core potentials from Cu on. The d block's outer cores and the heavier p block's d shells are correlated, and other cores are frozen. On 14 small reactions of ours, the local approximation was 0.014 eV (0.6% of their mean size) from canonical CCSD(T) on average, and at most 0.04 eV (3%), and bound every complex a little too weakly.", "charges_and_bond_orders": "Charges, Wiberg's bond orders (both in intrinsic atomic orbitals) and frontier levels are ωB97M-V's in SMD. Atoms are numbered by their lines in that point's own structure, and angles are in degrees.", "free_energies": "A free energy adds to each method's energy the zero-point and thermal terms of a rigid rotor and harmonic oscillator, with Grimme's free-rotor entropy for soft modes, at 1 mol/L. Each state is the lowest arrangement that was found for it, with no symmetry number or entropy of conformers, so values are for one bond. Changes of conformer and of hydrogen bonds, the moves of protons away from an intermediate's centre or within the reactants' and products' complexes, and a metal's uptake of water are all taken to be fast.", "barriers_and_rates": "The barrier is the largest rise in free energy along the path, from the separate reactants, their complex, or any intermediate that is reached before that rise's top. B3LYP-D4, with estimated thermal terms, judges which minima off the path are so reached. But where such a minimum seemed deep enough to raise the barrier, and its way in lay within about 30 kJ/mol of that top, ωB97M-V at 25 °C settles it for all methods. Every method's barrier is along the path that is lowest by ωB97M-V, which needn't be its own lowest. Rates are Eyring's, with no tunnelling or recrossing. The continuum is that of pure water at 25 °C at every temperature, which is a rough stand-in for a hot or concentrated bath, and its own entropy is counted in the energy. Bringing molecules together costs a gas's entropy here, so a barrier from the separate reactants probably grows too fast with temperature, by roughly 15 kJ/mol in 100 K, and these rates give no reliable activation energy."}, "known_errors": "These calculations missed their check against measurements, in every method. On 31 measured rates of molecules in water, ωB97M-V's barriers are 13 kJ/mol (17%) off on average, which is over a hundredfold in rate. It orders 49 of 53 clearly different pairs of molecules' rates rightly, but its differences are about as far off as the measured ones are large. Against 19 etch rates of Si, Ge and their compounds, each taken as one site's barrier, it's 27 kJ/mol (30%) off, and orders only 16 of 21 clear pairs rightly, so it doesn't predict selectivities. Its 22 activation energies are 30 kJ/mol (51%) too low on average. No molecule tested an oxidation, fluoride's attack on Si, or any bond of Si or Ge but Si–O, and nothing tested HfO₂, ZrO₂, a low-k film or any III–V compound but AlN. For metals, ωB97M-V's barriers are 15 kJ/mol (29%) too low on average for eight exchanges on dissolved Al and Ga. Against nine etch rates of metals' oxides they are 44 (54%) too low, and order only 8 of 14 clear pairs rightly. In our own tests, three new searches in place of the one, with an earlier and less thorough way of following them up, moved 102 barriers by 4 kJ/mol (6%) on average, 13 of them by over 10, and by at most 26. Converging and vibrating the structures again in a triple-zeta basis on every atom moved 21 smaller cases' barriers by 1.2 kJ/mol (1.4%) on average, and by at most 4. The forces leave out the grid's response. Adding it, on a finer grid, moved 34 structures' free energies by 0.3 kJ/mol on average (0.4% of a typical barrier), and by at most 3.", "separate_reactants": {"about": "The zero of every level is the cluster alone at 1 mol/L, and the etchant together with its waters at 13.8 mol/L, which is pure water's 55.3 shared among such clusters, each in the continuum. Its metal has taken up no more water there, so the other levels include any that it then binds.", "cluster": {"centre": "In2", "centre's_charge": 1.11, "centre's_neighbours": [{"atoms": "In2–P3", "group": "PH₂, which leaves", "length_ang": 2.5, "bond_order": 0.93, "charge": -0.23}, {"atoms": "In2–O1", "group": "OH₂", "length_ang": 2.284, "bond_order": 0.26, "charge": -0.72, "hydrogen_bonds_accepted": 0, "angle_from_the_leaving_atom": 105}, {"atoms": "In2–Cl4", "group": "Cl", "length_ang": 2.434, "bond_order": 0.69, "charge": -0.54, "hydrogen_bonds_accepted": 0, "angle_from_the_leaving_atom": 123}, {"atoms": "In2–Cl5", "group": "Cl", "length_ang": 2.432, "bond_order": 0.68, "charge": -0.54, "hydrogen_bonds_accepted": 0, "angle_from_the_leaving_atom": 124}], "highest_filled_eV": -9.308, "lowest_empty_eV": 0.065}, "etchant_with_its_waters": {"molecules": "4 H₂O", "highest_filled_eV": -11.552}}, "mechanism": "hydrolysis, in which the metal's uptake of water isn't counted as a step of its own", "lowest_path_found": [{"point": "the reactants' complex", "molecules": "InH₄POCl₂ + 4 H₂O", "free_energy_at_25_C_kJ_per_mol": {"ωB97M-V": 5.6, "PBE0-D3(BJ)": -0.7, "r²SCAN-D4": 0.0, "LC-ωPBE-D3(BJ)": 3.5, "ωB97M-V in C-PCM": 0.1}, "energy_without_thermal_terms_by_ωB97M-V_kJ_per_mol": -44.9, "centre": "In2", "centre's_charge": 1.09, "centre's_neighbours": [{"atoms": "In2–P5", "group": "PH₂, which leaves", "length_ang": 2.504, "bond_order": 0.93, "charge": -0.23}, {"atoms": "In2–O1", "group": "OH₂", "length_ang": 2.197, "bond_order": 0.34, "charge": -0.77, "hydrogen_bonds_accepted": 0, "angle_from_the_leaving_atom": 109}, {"atoms": "In2–Cl3", "group": "Cl", "length_ang": 2.434, "bond_order": 0.69, "charge": -0.53, "hydrogen_bonds_accepted": 0, "angle_from_the_leaving_atom": 127}, {"atoms": "In2–Cl4", "group": "Cl", "length_ang": 2.472, "bond_order": 0.62, "charge": -0.53, "hydrogen_bonds_accepted": 1, "angle_from_the_leaving_atom": 117}]}, {"point": "saddle 1", "what": "Between the two ends of its descents, H21 moves from O9 to P5.", "unstable_mode_per_cm": "994i", "that_mode_mostly_changes": ["O9–H21", "P5–H21"], "free_energy_at_25_C_kJ_per_mol": {"ωB97M-V": 85.8, "PBE0-D3(BJ)": 66.2, "r²SCAN-D4": 62.1, "LC-ωPBE-D3(BJ)": 65.6, "ωB97M-V in C-PCM": 79.5}, "energy_without_thermal_terms_by_ωB97M-V_kJ_per_mol": 42.9, "centre": "In2", "centre's_charge": 1.17, "centre's_neighbours": [{"atoms": "In2–P5", "group": "PH₃, which leaves", "length_ang": 2.532, "bond_order": 0.73, "charge": 0.01}, {"atoms": "In2–O1", "group": "OH", "length_ang": 2.092, "bond_order": 0.47, "charge": -0.9, "hydrogen_bonds_accepted": 2, "angle_from_the_leaving_atom": 104}, {"atoms": "In2–Cl3", "group": "Cl", "length_ang": 2.43, "bond_order": 0.7, "charge": -0.53, "hydrogen_bonds_accepted": 0, "angle_from_the_leaving_atom": 116}, {"atoms": "In2–Cl4", "group": "Cl", "length_ang": 2.428, "bond_order": 0.7, "charge": -0.53, "hydrogen_bonds_accepted": 0, "angle_from_the_leaving_atom": 115}], "other_changing_bonds": [{"atoms": "P5–H21", "length_ang": 1.603, "bond_order": 0.65}, {"atoms": "O9–H21", "length_ang": 1.363, "bond_order": 0.29}]}, {"point": "intermediate 1", "what": "an intermediate with the bond whole, and no new group other than water on the metal", "molecules": "InH₈PO₃Cl₂ + 2 H₂O", "free_energy_at_25_C_kJ_per_mol": {"ωB97M-V": 29.1, "PBE0-D3(BJ)": 38.0, "r²SCAN-D4": 19.3, "LC-ωPBE-D3(BJ)": 19.4, "ωB97M-V in C-PCM": 13.5}, "energy_without_thermal_terms_by_ωB97M-V_kJ_per_mol": -24.4, "centre": "In2", "centre's_charge": 1.22, "centre's_neighbours": [{"atoms": "In2–P5", "group": "PH₃, which leaves", "length_ang": 2.695, "bond_order": 0.49, "charge": 0.22}, {"atoms": "In2–O1", "group": "OH", "length_ang": 2.127, "bond_order": 0.44, "charge": -0.9, "hydrogen_bonds_accepted": 2, "angle_from_the_leaving_atom": 169}, {"atoms": "In2–Cl3", "group": "Cl", "length_ang": 2.502, "bond_order": 0.6, "charge": -0.58, "hydrogen_bonds_accepted": 0, "angle_from_the_leaving_atom": 90}, {"atoms": "In2–Cl4", "group": "Cl", "length_ang": 2.499, "bond_order": 0.6, "charge": -0.58, "hydrogen_bonds_accepted": 0, "angle_from_the_leaving_atom": 90}, {"atoms": "In2–O8", "group": "OH₂", "length_ang": 2.318, "bond_order": 0.25, "charge": -0.75, "hydrogen_bonds_accepted": 0, "angle_from_the_leaving_atom": 85}, {"atoms": "In2–O9", "group": "OH₂", "length_ang": 2.332, "bond_order": 0.24, "charge": -0.75, "hydrogen_bonds_accepted": 0, "angle_from_the_leaving_atom": 84}]}, {"point": "saddle 2", "what": "Between the two ends of its descents, In2–P5 breaks.", "unstable_mode_per_cm": "45i", "that_mode_mostly_changes": ["In2–P5"], "free_energy_at_25_C_kJ_per_mol": {"ωB97M-V": 37.6, "PBE0-D3(BJ)": 52.4, "r²SCAN-D4": 34.9, "LC-ωPBE-D3(BJ)": 35.4, "ωB97M-V in C-PCM": 27.7}, "energy_without_thermal_terms_by_ωB97M-V_kJ_per_mol": -13.3, "centre": "In2", "centre's_charge": 1.29, "centre's_neighbours": [{"atoms": "In2–P5", "group": "PH₃, which leaves", "length_ang": 3.565, "bond_order": 0.12, "charge": 0.08}, {"atoms": "In2–O1", "group": "OH", "length_ang": 2.088, "bond_order": 0.49, "charge": -0.9, "hydrogen_bonds_accepted": 2, "angle_from_the_leaving_atom": 73}, {"atoms": "In2–Cl3", "group": "Cl", "length_ang": 2.427, "bond_order": 0.69, "charge": -0.54, "hydrogen_bonds_accepted": 0, "angle_from_the_leaving_atom": 177}, {"atoms": "In2–Cl4", "group": "Cl", "length_ang": 2.415, "bond_order": 0.7, "charge": -0.52, "hydrogen_bonds_accepted": 0, "angle_from_the_leaving_atom": 71}, {"atoms": "In2–O8", "group": "OH₂", "length_ang": 2.302, "bond_order": 0.27, "charge": -0.74, "hydrogen_bonds_accepted": 0, "angle_from_the_leaving_atom": 82}, {"atoms": "In2–O9", "group": "OH₂", "length_ang": 2.3, "bond_order": 0.27, "charge": -0.74, "hydrogen_bonds_accepted": 0, "angle_from_the_leaving_atom": 87}]}, {"point": "the products' complex", "molecules": "InH₇O₄Cl₂ + H₃P + H₂O", "free_energy_at_25_C_kJ_per_mol": {"ωB97M-V": 25.8, "PBE0-D3(BJ)": 46.4, "r²SCAN-D4": 23.4, "LC-ωPBE-D3(BJ)": 25.3, "ωB97M-V in C-PCM": 13.8}, "energy_without_thermal_terms_by_ωB97M-V_kJ_per_mol": -17.5, "centre": "In2", "centre's_charge": 1.33, "centre's_neighbours": [{"atoms": "In2–P5", "group": "PH₃, which leaves", "length_ang": 4.448, "bond_order": 0, "charge": 0.07}, {"atoms": "In2–O1", "group": "OH", "length_ang": 2.103, "bond_order": 0.48, "charge": -0.96, "hydrogen_bonds_accepted": 1}, {"atoms": "In2–Cl3", "group": "Cl", "length_ang": 2.48, "bond_order": 0.63, "charge": -0.57, "hydrogen_bonds_accepted": 0}, {"atoms": "In2–Cl4", "group": "Cl", "length_ang": 2.458, "bond_order": 0.65, "charge": -0.56, "hydrogen_bonds_accepted": 0}, {"atoms": "In2–O7", "group": "OH₂", "length_ang": 2.35, "bond_order": 0.22, "charge": -0.72, "hydrogen_bonds_accepted": 0}, {"atoms": "In2–O8", "group": "OH₂", "length_ang": 2.307, "bond_order": 0.25, "charge": -0.72, "hydrogen_bonds_accepted": 0}, {"atoms": "In2–O9", "group": "OH₂", "length_ang": 2.303, "bond_order": 0.26, "charge": -0.74, "hydrogen_bonds_accepted": 0}]}], "barrier": {"at_25_C_kJ_per_mol": {"ωB97M-V": 85.8, "PBE0-D3(BJ)": 66.9, "r²SCAN-D4": 62.1, "LC-ωPBE-D3(BJ)": 65.6, "ωB97M-V in C-PCM": 79.5}, "range_over_the_methods_kJ_per_mol": 23.7, "that_range_as_percent_of_ωB97M-V's_barrier": 28, "by_ωB97M-V_it_runs": "from the separate reactants to saddle 1", "its_parts_by_ωB97M-V_kJ_per_mol": {"energy_in_a_vacuum": 10.9, "the_continuum": 32.0, "zero_point_energy": -5.6, "thermal_enthalpy": -2.8, "minus_T_times_entropy": 51.3}, "the_same_rise_by_the_structures'_B3LYP-D4_kJ_per_mol": 67.6}, "rates": [{"celsius": 25, "barrier_by_ωB97M-V_kJ_per_mol": 85.8, "log10_of_the_rate_per_second_in_pure_water": {"ωB97M-V": -2.2, "PBE0-D3(BJ)": 1.1, "r²SCAN-D4": 1.9, "LC-ωPBE-D3(BJ)": 1.3, "ωB97M-V in C-PCM": -1.1}}, {"celsius": 80, "barrier_by_ωB97M-V_kJ_per_mol": 95.8, "log10_of_the_rate_per_second_in_pure_water": {"ωB97M-V": -1.3, "PBE0-D3(BJ)": 1.6, "r²SCAN-D4": 2.2, "LC-ωPBE-D3(BJ)": 1.7, "ωB97M-V in C-PCM": -0.4}}, {"celsius": 160, "barrier_by_ωB97M-V_kJ_per_mol": 110.3, "log10_of_the_rate_per_second_in_pure_water": {"ωB97M-V": -0.3, "PBE0-D3(BJ)": 2.0, "r²SCAN-D4": 2.5, "LC-ωPBE-D3(BJ)": 2.1, "ωB97M-V in C-PCM": 0.4}}], "net_reaction": {"about": "That bond's reaction with the neutral reagent, between separate molecules in the continuum with no explicit water, each at 1 mol/L but for water, which is pure. Against eight measured equilibria, ωB97M-V's net reactions are 28 kJ/mol (109%) too favourable for the four in which HF replaces a borate's OH, and 6 (47%) off on average for the rest.", "smiles": "O + [OH2]->[In]([PH2])([Cl])[Cl] >> P + [OH][In](<-[OH2])([Cl])[Cl]", "free_energy_at_25_C_kJ_per_mol": {"ωB97M-V": 31.1, "PBE0-D3(BJ)": 42.5, "r²SCAN-D4": 32.6, "LC-ωPBE-D3(BJ)": 28.6, "CCSD(T)": 29.8, "ωB97M-V in C-PCM": 34.1}, "energy_without_thermal_terms_by_ωB97M-V_kJ_per_mol": 47.7}, "starts_in_the_search": 10725, "series": ["InCl₂(H₂O) bound to an element of group V, in which what changes is the group that leaves", "InCl₂(H₂O)–PH₂ with each etchant"], "structures_ang": {"the separate cluster": ["O -1.457 1.219 0.413", "In -0.078 -0.555 0.003", "P 2.156 0.456 -0.484", "Cl -1.442 -1.635 -1.698", "Cl -0.651 -1.696 2.074", "H -1.400 1.918 -0.262", "H -2.404 1.009 0.494", "H 2.559 -0.665 -1.261", "H 2.718 -0.049 0.721"], "the reactants' complex": ["O -0.824 1.242 0.648", "In -2.193 -0.449 0.337", "Cl -3.989 0.811 -0.716", "Cl -1.110 -1.552 -1.592", "P -2.337 -1.760 2.465", "O 1.313 0.251 1.891", "O 0.114 2.281 -1.595", "O 2.532 1.032 -1.724", "O 1.854 -1.267 -0.336", "H -0.484 1.648 -0.209", "H -0.017 0.927 1.153", "H -3.215 -2.725 1.897", "H -3.393 -0.954 2.975", "H 1.578 -0.386 1.185", "H 1.033 -0.301 2.638", "H 0.991 1.832 -1.717", "H -0.429 1.986 -2.342", "H 2.374 0.166 -1.281", "H 2.831 0.808 -2.618", "H 0.983 -1.514 -0.708", "H 2.388 -2.076 -0.354"], "saddle 1": ["O -1.034 -0.171 1.600", "In -0.775 -2.123 0.892", "Cl -2.967 -2.877 0.162", "Cl -0.156 -3.523 2.777", "P 0.984 -1.899 -0.916", "O 1.301 1.121 1.808", "O -1.942 1.235 -0.509", "O 0.116 2.004 -2.103", "O 2.096 0.835 -0.738", "H -1.621 -0.146 2.372", "H -0.660 1.749 -1.537", "H 0.375 -2.187 -2.151", "H 1.895 -2.962 -0.779", "H 0.411 0.667 1.792", "H 1.117 2.037 2.067", "H -1.636 0.719 0.287", "H -2.557 0.644 -0.969", "H 1.853 1.011 0.218", "H 0.117 2.974 -2.115", "H 1.417 1.342 -1.270", "H 1.668 -0.450 -0.888"], "intermediate 1": ["O 0.915 0.072 1.595", "In -0.427 -0.849 0.224", "Cl 0.618 -3.122 0.227", "Cl -2.319 -1.206 1.817", "P -2.025 -1.592 -1.815", "O -0.151 2.465 1.955", "O 2.865 0.965 0.055", "O -1.227 1.287 -0.193", "O 1.004 -0.165 -1.485", "H 1.113 -0.521 2.336", "H 0.300 1.572 2.000", "H -3.075 -0.727 -2.179", "H -2.721 -2.793 -1.584", "H -1.429 -1.850 -3.064", "H -0.753 2.491 2.714", "H 1.807 0.255 -1.064", "H 3.682 0.454 0.158", "H -0.831 1.665 -0.996", "H -0.927 1.872 0.559", "H 2.244 0.627 0.766", "H 1.336 -0.900 -2.026"], "saddle 2": ["O 0.629 0.765 0.518", "In -0.745 0.118 -0.915", "Cl -1.529 2.126 -2.031", "Cl -1.813 -1.833 -1.853", "P 0.359 -2.764 0.869", "O -1.051 1.967 2.244", "O 2.680 1.492 -1.071", "O -2.334 0.155 0.750", "O 1.051 -0.228 -2.311", "H 0.966 -0.024 0.975", "H -0.860 1.719 3.161", "H 0.709 -3.750 -0.087", "H -0.844 -3.390 1.283", "H 1.158 -3.294 1.916", "H -0.296 1.601 1.706", "H 0.872 -0.100 -3.257", "H 1.983 1.355 -0.372", "H -3.230 0.384 0.454", "H -2.060 0.851 1.412", "H 2.598 2.420 -1.338", "H 1.755 0.432 -2.056"], "the products' complex": ["O 0.518 -1.125 1.526", "In -0.279 0.210 0.110", "Cl -1.220 -1.500 -1.420", "Cl -0.913 2.230 -1.137", "P 1.157 -0.283 -4.071", "O -1.183 -0.819 3.521", "O 0.674 1.722 1.637", "O 1.804 0.312 -0.876", "O -2.195 0.394 1.376", "H 0.518 -2.022 1.160", "H -0.477 -1.059 2.845", "H -0.122 0.194 -4.450", "H 0.921 -1.637 -4.415", "H 1.813 0.066 -5.279", "H -1.600 -1.656 3.775", "H -1.992 -0.007 2.270", "H 0.187 2.558 1.738", "H 1.760 0.165 -1.851", "H 2.378 -0.395 -0.533", "H 0.726 1.345 2.531", "H -2.476 1.308 1.544"]}, "run_times": ["search by a learned potential (OrbMol-v2) plus a model of solvation, 5 runs (12 to 21 atoms): 147 to 1,439 s each on 16 vCPUs (AMD EPYC).", "convergence of saddles, with the descents to their ends, by B3LYP-D4 in C-PCM water, in PySCF, 2 runs (21 atoms): 452 to 715 s each on 8 vCPUs (AMD EPYC, Intel Xeon).", "relaxation of the lowest candidates by B3LYP-D4 in C-PCM water, in PySCF, 4 runs (21 atoms): 197 to 362 s each on 8 vCPUs (AMD EPYC, Intel Xeon).", "vibrations by B3LYP-D4 in C-PCM water, in PySCF, 6 runs (21 atoms): 481 to 596 s each on 16 vCPUs (AMD EPYC).", "def2-TZVPD single points in PySCF, in four functionals in SMD water, and in ωB97M-V also in C-PCM and a vacuum, 11 runs (3 to 21 atoms): 18 to 842 s each on 4 vCPUs (AMD EPYC, Intel Xeon).", "search by a learned potential (OrbMol-v2) plus a model of solvation, 4 runs (3 to 9 atoms): 10 to 198 s each on 4 vCPUs (AMD EPYC).", "relaxation of the lowest candidates by B3LYP-D4 in C-PCM water, in PySCF, 5 runs (3 to 12 atoms): 14 to 133 s each on 4 vCPUs (AMD EPYC, Intel Xeon).", "vibrations by B3LYP-D4 in C-PCM water, in PySCF, 5 runs (3 to 12 atoms): 7 to 235 s each on 4 vCPUs (AMD EPYC, Intel Xeon)."]}